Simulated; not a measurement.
{"formula": "MnNiPt6", "space_group": "P4/mmm", "property": "magnetocrystalline anisotropy and orbital moments", "method": {"name": "r²SCAN with spin–orbit coupling, in the projected form, by second variation, summed by tetrahedra", "program": "dft", "known_error": "On 20 ferromagnetic metals in our tests, given their measured structures and orders, it had the measured easy direction for 16 and the anisotropy constant within a factor of two for 10, but another order can reverse its sign. r²SCAN has no unique form for spins that can tilt. On 60 random magnets with small cells, in the DFT code but with smearing, older PAW data and coarser k-meshes, the spin–orbit part in its multicollinear form, which we trust less, differed from the projected form's by a median of 21%, and had the other sign for 6. In the projected form, second variation came within 10% of self-consistent runs for 56 of the 58 of those that had both."}, "notes": ["With so heavy an element, second variation can be a third off a self-consistent result.", "The anisotropy is for 0 K, and includes the dipolar energy. We haven't tested the orbital moments against measurements.", "An element's sites are numbered as they come in the structure.", "The remaining notes are on the crystal's structure and ground state.", "r²SCAN can give a metal moments that are too large, or that the real one lacks, and can choose the wrong order."], "caution": "The crystal's structure or ground state is in some doubt; see the notes after the results.", "values": {"anisotropy_constant_MJ_per_m3": 0.71, "anisotropy_energy_meV_per_magnetic_atom": 0.26, "easy_axis": "c", "hard_axis": "a", "direction_is_clear_of_the_k_point_error": true, "orbital_moments_μB": {"spins along c": {"Mn": 0.035, "Ni": 0.052, "Pt3": -0.011}, "spins along b": {"Mn": 0.039, "Ni": 0.039, "Pt3": -0.005}}}, "structure": {"cell": {"a": 3.88, "c": 7.778}, "sites": [["Mn", "1a", 0, 0, 0], ["Ni", "1b", 0, 0, 0.5], ["Pt", "1c", 0.5, 0.5, 0], ["Pt", "1d", 0.5, 0.5, 0.5], ["Pt", "4i", 0, 0.5, 0.2537]], "relaxed_in": "r²SCAN", "starting_structure": "a calculated one from the Alexandria database"}, "ground_state": {"method": "r²SCAN", "program": "dft", "energy_above_hull_meV_per_atom": 15, "magnetic_order": "antiferromagnetic"}, "notes_on_the_results": {"notes": ["In the calculated order, spins are opposed in half of the Mn–Mn pairs at 3.88 Å and in half of the Ni–Ni pairs at 3.88 Å. The real crystal's pattern can be another.", "Spin–orbit coupling is added to the collinear state by second variation. In r²SCAN the spin moments within atomic spheres are Mn ±4.09, Ni ±1.05 μB. The magnetic atoms are taken to be those of Mn and Ni.", "The easiest direction is c. Spins along b cost 0.258 meV per magnetic atom more, and along a, the hardest, 0.282. The barrier between the first two is K = 0.71 MJ/m³, to within about 0.18 from the k-points and how they are summed. The order has less symmetry than the crystal, and this is for the domain whose spins are reversed by the shortest step along b and kept by that along a.", "In meV per magnetic atom, the energy along b less that along c is made of +0.347 from spin–orbit coupling in second variation with smearing, −0.133 from removing the smearing and +0.044 from the dipolar fields between the atoms (without a sample's shape). Half the change in each element's spin–orbit energy is Mn −0.074, Ni +0.008, Pt +0.411. That splits what two elements cause together equally between them, and would add up to the first part if second order were exact.", "Orbital moments are means over a site's atoms, projected on orthogonalised (Löwdin) atomic orbitals, in second variation, and positive where parallel to the atom's spin.", "The dipolar part is summed over the spin density of the run without spin–orbit coupling. It leaves out each atom's field on itself, taking an atom to be all the points that lie nearest to it.", "In its projected form, r²SCAN sees the spin density only along the direction that is being tested, so a tilt of the spins away from that direction has no exchange field.", "By the DFT code's own check, the state without spin–orbit coupling may be unstable. No lower one was sought, and it could have another anisotropy.", "The finest k-mesh has 6,750 points. The directions' energies are summed on it by tetrahedra, which have no smearing but converge more slowly with the k-mesh. The density, the spin and orbital moments and the elements' shares have a Gaussian smearing of 0.1 eV. The PAW data and the cutoff, of 627 eV, are the defaults of the DFT code.", "The remaining notes are on the crystal's structure and ground state.", "In its magnetic order, a distortion strains the crystal by up to 0.5% and shifts atoms by up to 0.02 Å, which is averaged out in the structure that is given."]}, "run_times": {"this_property": ["r²SCAN single point (16 atoms, 250 k-points, spin-polarised): 2.5 min on 8 vCPUs (Intel Xeon).", "NumPy and SciPy, dipolar sum over the spin density: 13 s on 8 vCPUs (Intel Xeon).", "r²SCAN single point with force-theorem magnetic anisotropy, continued from the converged state, 2 runs (16 atoms, 250 k-points, spin-polarised): 20 min (2,000-point k-mesh for the non-self-consistent bands) and 42 min (6,750-point k-mesh for the non-self-consistent bands) on 8 vCPUs (Intel Xeon).", "Together these used 8.7 vCPU-hours."]}}